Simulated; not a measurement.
{"formula": "Rb4CdV5O15Cl", "space_group": "P4", "property": "dielectric response", "method": {"name": "r²SCAN perturbation theory, at 0 K", "program": "dft", "known_error": "In our tests against measurements, in r²SCAN, electronic permittivities under 5, in transition metals' compounds, were typically 10% off (4 crystals), and static ones under 20 were 4% off (85, mostly measured at room temperature)."}, "notes": ["The indices and the reflectance, at normal incidence, hold well below the gap and above the vibrations, and the polarisability is by Clausius and Mossotti's relation. A single permittivity is a mean over directions, and the single index and the reflectance follow from the mean electronic permittivity. The principal indices are listed lowest first, and the birefringence is their spread.", "Tensors have x along a and y in the plane of a and b, and a Born tensor is that of the atom at its site's listed position, with a row for each direction of the field. An element's sites are numbered in the structure's order.", "The listed frequencies are harmonic, at Γ and transverse, with each degenerate set given once. Stability away from Γ wasn't calculated.", "The static permittivity is for a cell that keeps its shape, so it leaves out any part from a piezoelectric strain.", "The remaining notes are on the crystal's structure and ground state.", "In our tests on thirteen oxides of pentavalent V, the gap in r²SCAN was from 13% narrower than the measured one to 30% wider, and more often wider."], "structure": {"cell": {"a": 9.14, "c": 5.579}, "sites": [["Rb", "4d", 0.164, 0.325, 0], ["Cd", "1a", 0, 0, 0.5659], ["V", "1b", 0.5, 0.5, 0.5464], ["V", "4d", 0.1426, 0.6175, 0.5212], ["O", "1b", 0.5, 0.5, 0.2626], ["O", "2c", 0, 0.5, 0.6338], ["O", "4d", 0.1135, 0.7865, 0.624], ["O", "4d", 0.1415, 0.6155, 0.2285], ["O", "4d", 0.3097, 0.5529, 0.6354], ["Cl", "1a", 0, 0, 0.1016]], "relaxed_in": "r²SCAN", "starting_structure": "a measured one from the Crystallography Open Database"}, "values": {"static_permittivity": 10.7, "electronic_permittivity": 3.3, "ionic_permittivity": 7.41, "refractive_index": 1.82, "principal_refractive_indices": [1.667, 1.885, 1.885], "birefringence": 0.218, "reflectance_below_the_gap": 0.084, "electronic_polarisability_Å3_per_formula_unit": 48.2, "static_permittivity_tensor": [[12.7, 0, 0], [0, 12.7, 0], [0, 0, 6.74]], "electronic_permittivity_tensor": [[3.55, 0, 0], [0, 3.55, 0], [0, 0, 2.78]], "born_charges_e": [{"site": "Rb", "mean": 1.27, "tensor": [[1.22, -0.12, -0.06], [-0.08, 1.2, -0.03], [0.01, 0.08, 1.38]]}, {"site": "Cd", "mean": 2.92, "tensor": [[3.14, 0.23, 0], [-0.23, 3.14, 0], [0, 0, 2.47]]}, {"site": "V1", "mean": 5.75, "tensor": [[7.57, -0.06, 0], [0.06, 7.57, 0], [0, 0, 2.11]]}, {"site": "V2", "mean": 3.79, "tensor": [[5.07, -0.01, 0.15], [0.01, 3.53, 0], [0.02, 0.22, 2.75]]}, {"site": "O1", "mean": -0.89, "tensor": [[-0.59, -0.02, 0], [0.02, -0.59, 0], [0, 0, -1.51]]}, {"site": "O2", "mean": -2.23, "tensor": [[-3.75, -2.4, 0], [-1.82, -2.03, 0], [0, 0, -0.91]]}, {"site": "O3", "mean": -1.81, "tensor": [[-1.21, 0.64, 0.2], [0.55, -3.17, -0.73], [0.04, -0.59, -1.05]]}, {"site": "O4", "mean": -1.22, "tensor": [[-0.81, -0.1, -0.13], [-0.08, -0.64, -0.06], [-0.01, -0.02, -2.21]]}, {"site": "O5", "mean": -2.55, "tensor": [[-5.33, 1.38, -0.17], [1.16, -1.54, 0.12], [-0.13, 0.12, -0.78]]}, {"site": "Cl", "mean": -1.21, "tensor": [[-0.99, -0.03, 0], [0.03, -0.99, 0], [0, 0, -1.64]]}], "infrared_active_frequencies_cm-1": [44, 55, 59, 61, 75, 76, 79, 86, 97, 98, 113, 132, 135, 136, 154, 191, 196, 202, 214, 230, 261, 320, 322, 348, 357, 358, 365, 371, 452, 478, 531, 685, 836, 912, 921, 953, 962, 966, 1038], "permittivity_that_each_adds": [1.77, 0.09, 0.13, 0.04, 0.1, 0.18, 0.19, 0.08, 0.12, 0.45, 0.69, 0.03, 0.1, 0.21, 0.08, 0.36, 0.02, 0.02, 0.0, 0.25, 0.18, 0.0, 0.45, 0.09, 0.01, 0.0, 0.0, 0.25, 0.48, 0.03, 0.01, 0.65, 0.2, 0.05, 0.01, 0.0, 0.04, 0.02, 0.01], "other_optical_frequencies_cm-1": [48, 77, 85, 96, 108, 154, 237, 251, 318, 356, 398, 414, 537, 710, 905, 961], "highest_polar_longitudinal_frequency_cm-1": 1052}, "ground_state": {"method": "r²SCAN", "program": "dft", "energy_above_hull_meV_per_atom": 0, "magnetic_order": "none"}, "notes_on_the_results": {"notes": ["Of the 7.41 that the ions add to the mean permittivity, 1.77 comes from the vibration at 44 cm⁻¹ (kinetic energy 59% Rb, 24% O and 12% V), 0.69 from that at 113 cm⁻¹ (55% Cl, 21% O and 13% Rb) and 0.65 from that at 685 cm⁻¹ (71% O and 29% V). The polar vibrations' mean frequency, weighted by what each adds and taken over inverse squares, is 77 cm⁻¹.", "The lowest optical vibration's kinetic energy is 59% Rb, 24% O and 12% V, and the highest one's 76% O and 24% V."]}, "run_times": {"this_property": ["r²SCAN DFPT Γ-point phonons, permittivity and Born charges with their ground state (26 atoms, 45 k-points, further k-points of its own for the field's response): 2.8 min on 16 vCPUs (Intel Xeon)."]}}